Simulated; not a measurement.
{"formula": "HfMnRhPt", "space_group": "I-4m2", "property": "electric field gradients and quadrupole couplings", "method": {"name": "r²SCAN", "program": "dft", "known_error": "These runs use the DFT code's usual PAW data, as the ground state did."}, "notes": ["The gradients are for atoms at rest. Vzz is the tensor's principal value of largest size. A coupling is the size of eQVzz/h, for the isotope's tabulated quadrupole moment Q (Stone, IAEA, INDC(NDS)-0833, 2021).", "Spin–orbit coupling is left out, which can move the gradients at and beside Hf and Pt. In our tests it moved some heavy elements' by next to nothing, and Bi's in Bi₂Se₃ by over half.", "We haven't compared a gradient at Pt with measurement, so the known error doesn't cover it.", "The gradients are those of the magnetic state, whose order, uneven filling of the orbitals or slight distortion can give a site a gradient or an asymmetry that the structure's symmetry forbids. Where it makes a site's atoms differ, the largest is given. An NQR line leaves out the hyperfine field of that order, which would split it.", "The remaining notes are on the crystal's structure and ground state.", "r²SCAN can give a metal moments that are too large, or that the real one lacks, and can choose the wrong order."], "caution": "Some of these results are doubtful; see the notes after them.", "values": {"sites": {"Hf": {"Vzz_1e21_V_per_m2": 4.88, "asymmetry": 0.0, "isotope": "177Hf", "quadrupole_coupling_size_MHz": 398, "highest_NQR_line_MHz": 85.2}, "Mn": {"Vzz_1e21_V_per_m2": 1.55, "asymmetry": 0.0, "isotope": "55Mn", "quadrupole_coupling_size_MHz": 12.3, "highest_NQR_line_MHz": 3.7}, "Rh": {"Vzz_1e21_V_per_m2": -2.27, "asymmetry": 0.0}, "Pt": {"Vzz_1e21_V_per_m2": -8.57, "asymmetry": 0.0, "Vzz_axis": "along c (towards a neighbouring Rh)"}}}, "structure": {"cell": {"a": 4.633, "c": 6.03}, "sites": [["Hf", "2a", 0, 0, 0], ["Mn", "2b", 0, 0, 0.5], ["Rh", "2c", 0, 0.5, 0.25], ["Pt", "2d", 0, 0.5, 0.75]], "relaxed_in": "r²SCAN", "starting_structure": "a calculated one from the Alexandria database"}, "ground_state": {"method": "r²SCAN", "program": "dft", "energy_above_hull_meV_per_atom": 52, "magnetic_order": "ferromagnetic"}, "notes_on_the_results": {"notes": ["By Löwdin's projections in the DFT code, Pt's d orbitals hold 8.96 electrons, and dxy + dx²−y² − (dxz + dyz)/2 − dz² is +0.05, with z along the axis of Vzz. These counts move charge from anions to cations, so they compare only between sites with like neighbours, and to about 0.03 electron. A positive imbalance makes Vzz more positive, but uneven p orbitals, which aren't counted, often outweigh it.", "The gradient at Pt is what is left of large parts that cancel.", "At Hf, Mn and Rh, a coarser mesh of k-points may change the gradient by up to a quarter, or by 0.04 × 10²¹ V/m² where it is small.", "The remaining notes are on the crystal's structure and ground state.", "The crystal's relaxation began in space group F-43m with 4 atoms in the primitive cell, and didn't keep that symmetry."]}, "run_times": {"this_property": ["r²SCAN single point with electric field gradients, 3 runs (8 atoms, 2,916 k-points, spin-polarised): 88 s to 2.8 min each on 16 vCPUs (Intel Xeon), summing to 6.0 min.", "r²SCAN search for the lowest filling of the orbitals with electric field gradients (8 atoms, 2,916 k-points, spin-polarised): 3.8 min on 16 vCPUs (Intel Xeon).", "r²SCAN single point with electric field gradients on a coarser k-mesh as a check, 3 runs (8 atoms, 1,372 k-points, spin-polarised): 2.4 to 4.3 min each on 4 vCPUs (Intel Xeon), summing to 10 min.", "r²SCAN search for the lowest filling of the orbitals with electric field gradients on a coarser k-mesh as a check (8 atoms, 1,372 k-points, spin-polarised): 4.1 min on 4 vCPUs (Intel Xeon).", "r²SCAN single point (8 atoms, 648 k-points, spin-polarised): 3.5 min on 4 vCPUs (Intel Xeon).", "Together these used 3.8 vCPU-hours."]}}